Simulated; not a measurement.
{"formula": "K3BiCl6", "space_group": "P2_1/c", "property": "relaxed structure and formation energy", "method": {"name": "r²SCAN+rVV10", "program": "dft"}, "notes": ["A learned potential took the relaxation's first steps, and DFT finished it. No distortion of lower symmetry was looked for, except any that an order of spins or orbitals brings, so the crystal may be unstable against one.", "The values with spin–orbit coupling rest on a further run, with no atom moved. All the others leave it out. In our tests on four compounds of Pb, formation energies lay 0.12 eV per atom below measured enthalpies on average without the coupling, and 0.03 below with it.", "The hull is built from a list of measured and predicted phases of these elements, in the same method. Most of those were relaxed by a learned potential and then loosely by DFT, which in a few left the potential's cell as it was.", "Without spin–orbit coupling, which lowers free atoms of Tl, Pb, Bi and Po, the cohesive energy is too high.", "A label such as K1 counts that element's sites, in the structure's order.", "The formation energy is relative to bcc K, rhombohedral Bi and Cl₂ molecules.", "Without spin–orbit coupling, the gap in r²SCAN+rVV10 of a compound of Pb, Bi or Po can be far wider than the real one, as it is in PbTe and Bi₂Te₃.", "With spin–orbit coupling a gap in r²SCAN+rVV10 is usually too narrow, so it needn't be nearer the real one than the gap without."], "caution": "Some of these results are doubtful; see the notes after them.", "values": {"formation_energy_eV_per_atom": -1.905, "energy_above_hull_meV_per_atom": 21, "cohesive_energy_eV_per_atom": 3.22, "band_gap_eV": 4.59, "gap_is_direct": false, "least_direct_gap_eV": 4.64, "density_g_per_cm3": 2.92, "volume_Å3_per_atom": 30.67, "magnetic_order": "none", "formation_energy_with_spin_orbit_eV_per_atom": -1.86, "band_gap_with_spin_orbit_eV": 3.41, "least_direct_gap_with_spin_orbit_eV": 3.46, "dimensions_of_bonding": 3, "is_polar": false, "nearest_neighbours_Å": {"Bi–Cl": 2.71, "K–Cl": 3.02}, "neighbours": {"K1": "6 Cl (2 at 3.02, 2 at 3.04 and 2 at 3.07 Å) [KCl₆ octahedron, angles 82 to 98°]", "K2": "7 Cl at 3.09 to 3.59 Å [1 more Cl at 4.00 Å]", "Bi": "6 Cl (4 at 2.71 and 2 at 2.73 Å) [BiCl₆ octahedron]", "Cl1": "1 Bi at 2.71 Å and 4 K at 3.02 to 3.59 Å", "Cl2": "1 Bi at 2.73 Å and 3 K (1 at 3.07, 1 at 3.16 and 1 at 3.28 Å)", "Cl3": "1 Bi at 2.71 Å and 3 K (1 at 3.04, 1 at 3.09 and 1 at 3.10 Å)"}, "lowest_mixture_of_other_formulas": [{"formula": "K2BiCl5", "space_group": "Pnma", "share_of_atoms": 0.8, "formation_energy_eV_per_atom": -1.835, "structure_is_from": "Alexandria"}, {"formula": "KCl", "space_group": "Fm-3m", "share_of_atoms": 0.2, "formation_energy_eV_per_atom": -2.288, "structure_is_from": "the Materials Project"}], "energy_above_that_mixture_meV_per_atom": 21}, "structure": {"cell": {"a": 7.287, "b": 7.99, "c": 12.55, "beta": 122.92}, "sites": [["K", "2a", 0, 0, 0], ["K", "4e", 0.2078, 0.087, 0.7429], ["Bi", "2d", 0.5, 0, 0.5], ["Cl", "4e", 0.1377, 0.174, 0.442], ["Cl", "4e", 0.2596, 0.7128, 0.4217], ["Cl", "4e", 0.406, 0.0617, 0.2629]], "relaxed_in": "r²SCAN+rVV10", "before_relaxation": {"source": "a calculated one from the Open Quantum Materials Database", "space_group": "P2_1/c", "cell": {"a": 7.511, "b": 8.012, "c": 13.076, "beta": 124.1}, "sites": [["K", "2a", 0, 0, 0], ["K", "4e", 0.215, 0.0745, 0.7431], ["Bi", "2d", 0.5, 0, 0.5], ["Cl", "4e", 0.1475, 0.1813, 0.4404], ["Cl", "4e", 0.2499, 0.7175, 0.421], ["Cl", "4e", 0.4021, 0.0612, 0.2673]]}}, "notes_on_the_results": {"notes": ["Learned potentials relaxed some other structures of this formula and put them higher, and DFT didn't calculate them, so one may still be lower.", "No moments survive from a start with parallel spins.", "The band gap is indirect, from the zone-boundary point k = (0, 0.5, 0.5) to the zone-boundary point k = (0.5, 0, 0). The least direct gap lies at the zone-boundary point k = (0.5, 0, 0). Here k is in the reciprocal axes of the conventional cell."], "on_the_method": {"known_error": "On compounds with a large volume per atom in our tests, it missed measured formation enthalpies by 0.06 eV per atom and volumes by 1.7% on average. Its competing phases and elements may have used any of our builds. Put on one zero, their energies agreed within 0.13 meV per atom in nine of ten, but about one magnetic run in fifty ended in another state."}}, "run_times": {"relaxation_and_ground_state": ["The learned potential PET-MAD, first guess at the structure, which DFT may not use (20 atoms): 15 s on 4 vCPUs (AMD EPYC).", "r²SCAN+rVV10 single point, 2 runs (20 atoms): 12 s (18 k-points, spin-polarised) and 15 s (72 k-points) on 16 vCPUs (Intel Xeon).", "r²SCAN+rVV10 single point (20 atoms, 12 k-points): 16 s on 4 vCPUs (Intel Xeon).", "r²SCAN+rVV10 relaxation (20 atoms, 18 k-points, 5 steps): 11 s on 16 vCPUs (Intel Xeon).", "r²SCAN+rVV10 single point with band energies, 2 runs (20 atoms, 24 k-points): 33 s (bands at 31 k-points) and 40 s (bands at 55 k-points) on 16 vCPUs (Intel Xeon).", "r²SCAN+rVV10+SOC single point with band energies, 2 runs (20 atoms, 12 k-points): 20 s (bands at 11 k-points) and 32 s (with a search for the band edges over many further k-points) on 16 vCPUs.", "Together these used 46 vCPU-minutes."]}}